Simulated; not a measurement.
{"formula": "Rb3Ag2CeBr9", "space_group": "C2/m", "property": "band gap", "method": {"name": "HSE06, without phonons or spin–orbit coupling", "program": "dft", "known_error": "In our tests HSE06 and r²SCAN disagreed on which magnets are half-metals, as on Co₂MnSi and Co₂FeSi, and we have no test of one spin's gap against measurement."}, "notes": ["HSE06 exaggerates a metal's splitting of the spins, and can make a half-metal of one that really has no such gap, or no moments.", "The calculation keeps the crystal's symmetry, so it could miss a gap that needs orbitals or charges to order, or atoms to pair.", "The remaining notes are on the crystal's structure and ground state.", "r²SCAN leaves the 4f electron of trivalent Ce at the Fermi level, which can make an insulator a metal. A partly filled 4f shell has several states in r²SCAN, and a calculation can end in one that is up to 0.1 eV per atom above the lowest.", "Without a U, r²SCAN+rVV10 can turn an insulating oxide or halide with moments into a metal.", "r²SCAN+rVV10 can give a metal moments that are too large, or that the real one lacks, and can choose the wrong order."], "caution": "Some of these results are doubtful; see the notes after them.", "structure": {"cell": {"a": 13.581, "b": 7.615, "c": 9.798, "beta": 91.13}, "sites": [["Rb", "2a", 0, 0, 0], ["Rb", "4i", 0.3368, 0, 0.7149], ["Ag", "4i", 0.3343, 0, 0.1564], ["Ce", "2c", 0, 0, 0.5], ["Br", "2b", 0, 0.5, 0], ["Br", "4e", 0.25, 0.25, 0], ["Br", "4i", 0.1385, 0, 0.2929], ["Br", "8j", 0.1132, 0.2586, 0.6376]], "relaxed_in": "r²SCAN+rVV10", "starting_structure": "a calculated one from the Alexandria database"}, "values": {"band_gap_eV": 0.0, "gap_of_one_spin_eV": 3.82, "sizes_of_the_largest_moments_within_atomic_spheres_μB": {"Ce": 0.99, "Br": 0.17, "Ag": 0.16}}, "ground_state": {"method": "r²SCAN+rVV10", "program": "dft", "energy_above_hull_meV_per_atom": 41, "band_gap_eV": 0.0, "magnetic_order": "ferromagnetic", "kind_of_order_is_decided_in_this_method": false}, "notes_on_the_results": {"notes": ["It is a half-metal in HSE06: the majority spin has a gap of 3.82 eV, with the Fermi level about 0.2 eV above the gap's lower edge.", "HSE06's state is the lower of two that were found with the d or f orbitals filled differently, by 20 meV per atom.", "In r²SCAN+rVV10 it isn't a half-metal.", "HSE06's run for the gap ends with other moments than the ground state's: the net moment per formula unit goes from 0.94 to 2.00 μB.", "The remaining notes are on the crystal's structure and ground state.", "The crystal's relaxation began in space group P-3m1 with 15 atoms in the primitive cell, and didn't keep that symmetry.", "The magnetic order is undecided, since the lowest states are too close to rank with confidence.", "The ground state's Fermi level lies about 0.2 eV below a gap of about 0.5 eV, with 2 holes between them for every 30 atoms."]}, "run_times": {"this_property": ["HSE06 single point with band energies, 2 runs (30 atoms, 4 k-points, bands at 7 k-points, spin-polarised): 15 to 30 min each on 32 vCPUs (Intel Xeon).", "PBEsol+U single point, 2 runs (30 atoms, 4 k-points, spin-polarised): 54 s to 18 min each on 4 vCPUs (Intel Xeon).", "PBEsol+U search for the lowest filling of the orbitals (30 atoms, 4 k-points, spin-polarised, light settings): 1.9 min on 4 vCPUs (Intel Xeon).", "Together these used 25 vCPU-hours."]}}